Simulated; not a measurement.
{"formula": "PdGeSeS2", "space_group": "C2/m", "property": "point defect", "of": {"defect": "F on Se's site"}, "method": {"name": "HSE06 supercell at one k-point, with the atoms held where r²SCAN+rVV10 left them after a search in PBEsol, and corrected for its size", "program": "VASP 6.6.1, with our DFT code for the band gap and the permittivities, and pydefect 0.10.1 for the correction"}, "notes": ["Charges from +1 to −1 were calculated, in a supercell of 50 atoms whose images lie 10.1 Å apart. There, at one mean-value k-point, away from Γ, VASP relaxed eleven defect structures with PBEsol, and then, with r²SCAN+rVV10, the best at each charge that the defect held. A relaxation stops, often at its first step in the second functional, once it is predicted to gain under 4 meV more in the first or 8 meV in the second, and that gain is counted. One that runs out of steps may have up to 50 meV left. The size correction (after Kumagai and Oba) uses a static permittivity of 6.4 to 11.7 by axis.", "Only the nearest neighbours are listed, so longer bonds may be left out.", "The remaining notes are on the crystal's structure and ground state.", "The gap in r²SCAN+rVV10 is typically 20 to 30% too narrow, by our tests."], "values": {"host_band_gap_eV": 2.04, "stable_charges": [1, 0, -1], "transition_levels": [{"charges": "+1/0", "above_valence_band_eV": 1.22, "below_conduction_band_eV": 0.82}, {"charges": "0/-1", "above_valence_band_eV": 1.66, "below_conduction_band_eV": 0.38}]}, "structure": {"cell": {"a": 14.324, "b": 3.502, "c": 9.364, "beta": 107.33}, "sites": [["Pd", "4i", 0.1174, 0, 0.4823], ["Ge", "4i", 0.4152, 0, 0.1904], ["Se", "4i", 0.4118, 0, 0.7071], ["S", "4i", 0.1294, 0, 0.9646], ["S", "4i", 0.3251, 0, 0.3476]], "relaxed_in": "r²SCAN+rVV10", "starting_structure": "a calculated one from the Open Quantum Materials Database"}, "ground_state": {"method": "r²SCAN+rVV10", "program": "our DFT code", "energy_above_hull_meV_per_atom": 2, "magnetic_order": "none"}, "notes_on_the_results": {"notes": ["VASP then ran HSE06 on three of the defect's structures and on the perfect cell, with the atoms held. Those are the states that were stable in r²SCAN or might become so, and the hybrid hasn't tested any other charge. The valence-band top is the perfect cell's highest level, moved by r²SCAN's step from its k-point to the true top, and the gap of 2.0 eV is HSE06's by our DFT code.", "As the Fermi level rises through the gap, the defect's charge goes from +1 to 0, then −1. (+1/0) lies 1.22 eV above the valence-band top and 0.82 eV below the conduction-band bottom. (0/−1) lies 1.66 eV above the valence-band top and 0.38 eV below the conduction-band bottom.", "Counting from the valence-band top, the study from r²SCAN+rVV10's energies, in the same gap, has (+1/0) at 1.15 eV; (0/−1) at 1.51 eV.", "At a charge of +1, it has 1 Ge at 1.91 Å and 2 Pd at 2.33 Å, where Se had 1 Ge at 2.38 Å and 2 Pd at 2.44 Å, and lies 0.9 Å off the site. At a charge of 0, with one unpaired electron and 74% of the atoms' spin on two Pd, it has 1 Ge at 1.85 Å and 2 Pd at 2.44 to 2.48 Å, where Se had 1 Ge at 2.38 Å and 2 Pd at 2.44 Å, and lies 0.9 Å off the site. At a charge of −1, it has 1 Ge at 2.02 Å and 1 Pd at 2.09 Å, where Se had 1 Ge at 2.38 Å and 2 Pd at 2.44 Å (of which 1 Pd is now 2.95 Å away), and lies 0.7 Å off the site, and one Ge atom has moved 0.7 Å towards the defect's site."], "on_the_method": {"known_error": "Twenty donors' levels were 0.13 eV from measured ones on average, but the eight deeper than 0.1 eV were 0.3 off and the worst 1.2."}}, "run_times": {"this_property": ["Our DFT code, r²SCAN single point, 2 runs (10 atoms): 11 s (60 k-points) and 23 s (225 k-points) on 4 vCPUs (AMD EPYC).", "Our DFT code, r²SCAN single point with band energies (10 atoms, 60 k-points, bands at 104 k-points): 9 s on 16 vCPUs (AMD EPYC).", "Our DFT code, r²SCAN single point with band energies, 2 runs (10 atoms, 60 k-points): 13 s (bands at 26 k-points) and 16 s (bands at 32 k-points) on 4 vCPUs (AMD EPYC).", "Our DFT code, HSE06 single point with band energies (10 atoms, 60 k-points, bands at 5 k-points): 2.2 min on 16 vCPUs (Intel Xeon).", "Our DFT code, r²SCAN single point with band energies (10 atoms, 96 k-points, bands at 4 k-points): 10 s on 4 vCPUs (Intel Xeon).", "Our DFT code, r²SCAN DFPT Γ-point phonons, permittivity and Born charges with their ground state (10 atoms, 60 k-points, further k-points of its own for the field's response): 56 s on 16 vCPUs (Intel Xeon).", "pydefect, finite-size charge corrections, 12 runs: 2 to 3 s each on 4 vCPUs (Intel Xeon), summing to 25 s.", "Its runs, timed or not, include those on the perfect crystal, and the semilocal search for the defect's structures."]}}